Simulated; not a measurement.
{"formula": "Nd2CuO4", "space_group": "I4/mmm", "property": "relaxed structure and ground state", "method": {"name": "rVV10", "program": "VASP 6.6.1", "in_general": "The crystal is relaxed with density functional theory in VASP, a plane-wave PAW code, using rVV10, a nonlocal van der Waals functional, with spin. DFT starts from a learned potential's guess (PET-MAD or PET-OMat) where that lies near the starting structure, and from the starting structure too where the guess goes far. A few collinear magnetic orders are tried wherever a moment survives, and the relaxation keeps the starting symmetry unless such an order lowers it. All this is at 0 K, for perfectly ordered crystals, without zero-point energy, spin–orbit coupling or a Hubbard U. VASP gives the energies, forces and stresses, and our own optimiser moves the atoms and the cell, with the stress corrected for the finite cutoff.", "caveats": ["Holding 4f in the core can leave false steps in formation energy against La and Lu, which keep it in the valence. We haven't measured them in rVV10. A frozen 4f shell overstates the lanthanides' contraction. In our r²SCAN tests against measured cells, insulators' volumes were typically 2% too large with Pr or Nd and 1 to 2% too small with Dy to Tm, against 0.5% too large with Y, La or Lu.", "The ground state's runs didn't search the filling of the open d or f shell, so a state of lower energy, perhaps with a gap, may have been missed.", "Our PAW files hold the 4f electrons of Nd in the core, as those of a trivalent ion, so its 4f moments and levels are left out unless a method treats that shell by name."]}, "notes": ["Nd is calculated as trivalent, with its 4f electrons held in the core, so their moment and levels are left out.", "Holding 4f in the core can leave false steps in formation energy against La and Lu, which keep it in the valence. We haven't measured them in rVV10. A frozen 4f shell overstates the lanthanides' contraction. In our r²SCAN tests against measured cells, insulators' volumes were typically 2% too large with Pr or Nd and 1 to 2% too small with Dy to Tm, against 0.5% too large with Y, La or Lu."], "values": {"volume_Å3_per_atom": 14.13, "density_g_per_cm3": 6.98, "formation_energy_eV_per_atom": -2.763, "band_gap_eV": 0.0, "magnetic_order_without_4f_moments": "ferromagnetic", "net_spin_moment_without_4f_moments_μB_per_formula_unit": 0.1, "largest_atomic_spin_moment_without_4f_moments_μB": 0.07}, "structure": {"cell": {"a": 3.998, "c": 12.376}, "sites": [["Nd", "4e", 0, 0, 0.3505], ["Cu", "2a", 0, 0, 0], ["O", "4c", 0, 0.5, 0], ["O", "4d", 0, 0.5, 0.25]], "relaxed_in": "rVV10", "starting_structure": "a measured one from the Crystallography Open Database", "before_relaxation": {"space_group": "I4/mmm", "cell": {"a": 3.949, "c": 12.187}, "sites": [["Nd", "4e", 0, 0, 0.3511], ["Cu", "2a", 0, 0, 0], ["O", "4c", 0, 0.5, 0], ["O", "4d", 0, 0.5, 0.25]]}}, "measured": ["Measured at 293 K: a = 3.949 Å and c = 12.187 Å (Makarova et al., Acta Crystallographica B, 1996; COD 2101454). The relaxed volume is 4.1% larger. In the measured cell, the relaxed fractional coordinates put every atom within 0.01 Å of its measured place."], "notes_on_the_results": {"notes": ["Relaxed Nd₂CuO₄: space group I4/mmm, 7 atoms in the primitive cell, 14.13 Å³ per atom, 6.98 g/cm³", "Neighbours: Nd has 8 O (4 at 2.35 and 4 at 2.72 Å) [NdO₈ cube]. Cu has 4 O at 2.00 Å [CuO₄ square]. O1 has 2 Cu at 2.00 Å (180° apart) and 4 Nd at 2.72 Å. O2 has 4 Nd at 2.35 Å. The shortest Nd–Cu distance is 3.38 Å, Nd–Nd 3.70 Å and Cu–Cu 4.00 Å.", "Formation energy: −2.763 eV per atom, from double hcp Nd (space group P6_3/mmc), fcc Cu (space group Fm-3m) and O₂ molecules.", "Magnetism: undecided, since the lowest states are too close to rank with confidence. The results here are for one of them, which is ferromagnetic, with a net moment of 0.10 μB per formula unit (μ₀M = 0.012 T). The pairs that O bridges at over 140° are Cu–O–Cu at 4.00 Å (180°). The moments within atomic spheres, whose radii are about 0.4 of each atom's shortest bond and so grow with it, are Cu 0.07 μB. Nd's 4f moment is left out, since its 4f electrons are held in the core.", "This is the lowest state found from five collinear starts. On the structure relaxed from parallel spins, rougher runs with fewer k-points give the states these energies in meV per Cu, by the share of Cu–Cu pairs that are opposed: all at 4.00 Å (0.2 μB on Cu), −11.5; parallel (0.2 μB on Cu), −11.2; no moments, 0. With the full k-points, and relaxed only where that promised a gain, the best other state lies 0.2 meV per Cu higher.", "Band gap (rVV10): none, so it is a metal. The density of states at the Fermi level, averaged over about 0.1 eV, is 0.11 per eV per atom. Its spin polarisation is 6%, in favour of the minority spin."]}, "run_times": {"this_calculation": ["VASP, rVV10 single point, 18 runs: from 18 s (7 atoms, 147 k-points, light settings) to 8.6 min (14 atoms, 256 k-points, spin-polarised) on 16 vCPUs, summing to 49 min.", "The learned potential PET-OMat, finite-difference Hessian to precondition DFT's relaxation (7 atoms): 8 s on 4 vCPUs (Intel Xeon).", "VASP, rVV10 relaxation (7 atoms, 243 k-points, 3 steps): 89 s on 16 vCPUs (AMD EPYC).", "VASP, rVV10 single point with band energies (7 atoms, 512 k-points, bands at 127 k-points, spin-polarised): 2.0 min on 16 vCPUs (AMD EPYC).", "Together these used 14 vCPU-hours."]}}